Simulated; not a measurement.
{"material": "amorphous Si₇₄N₂₆ at 2.586 g/cm³", "family": "covalent amorphous films", "design": {"base": "Si", "second": "N", "second_percent": 26, "third": null, "third_percent": 0, "fourth": null, "fourth_percent": 0, "packing": 101}, "nominal_atomic_percent": {"N": 26.0, "Si": 74.0}, "method": "Learned potentials (NEPs) cooled 6 melts of about 100 atoms (starting temperature 2700 to 3300 K) at 4.7 to 23 K/ps, at the design's density. Of several coolings of each, the amorphous one of lowest energy was annealed by the learned potential PET-MAD. The amorphous ones were 6 from NEP89. r²SCAN+rVV10 then relaxed each glass's atoms at 0 K. Springs hindered gas molecules from forming while it was hot, and where there is Si they also hinder any O from bonding to C or H. The density is an input. So fast a quench leaves far more dangling bonds than a real film has, and the composition may really crystallise or unmix. VASP then calculated the cells in r²SCAN+rVV10 at one k-point, without spin. A cell counts as relaxed if no force is over 0.15 eV/Å. A learned potential proposes how the ions follow a strain or a field, and directions in which it slides are pinned. That can leave one cell's modulus a fifth too high. The moduli are Voigt's averages, an upper bound. Neighbours are counted within 0.4 Å of the sum of their covalent radii but not across four-membered rings, and their means are over the atoms other than hydrogen. The mean bond length averages each kind of bond's median, and leaves out bonds to hydrogen. The formation energy is from the elements' crystals and molecules, whose runs had their own cutoff and k-meshes, with no correction. The electrons' responses are plain r²SCAN's. The spectrum is of independent electrons on a finer mesh, with the empty bands raised by HSE06's shift. The index is at 633 nm, from ε∞ in a finite field, with that spectrum's dispersion. A defect's absorption can pull a cell's index below √ε∞.", "check_against_measurements": {"summary": "Against measurements on deposited films, at their measured densities, this method's mean error, and its root-mean-square error in a change, were: Young's modulus 15% high and 31% (9 cases, and 4 with no value); index 31% high and 76% (10 cases, and 7 with no value); dielectric constant κ 4% low and 23% (13 cases, and 1 with no value). Over amorphous materials of all sorts, they were 1% high and 2% for 50 bond lengths, and 1% high and 13% for 53 coordination numbers. The index did no better than predicting no change. No formation energy or thermal conductivity was compared.", "properties": {"Young's modulus": {"bar": "missed, with an error in a change of 31%, against a bar of 22% and 143% for predicting no change", "least_change_taken_as_resolved": "37%"}, "dielectric constant κ": {"bar": "missed, with an error in a change of 23%, against a bar of 15% and 40% for predicting no change", "least_change_taken_as_resolved": "27%"}, "mean bond length": {"bar": "missed, with an error in a change of 2.7% among films, against a bar of 2% and 22% for predicting no change", "least_change_taken_as_resolved": "4%"}, "mean coordination number": {"bar": "missed, with an error in a change of 13% (15% among films), against a bar of 10% and 69% for predicting no change", "least_change_taken_as_resolved": "17%"}}, "failed": {"refractive index": "an error in a change of 76%, against a bar of 3.5% and 18% for predicting no change"}}, "density_g_per_cm3": {"mean": 2.586, "standard_error": 0.0, "cells": 6}, "youngs_modulus_gpa": {"mean": 152.728, "standard_error": 2.27, "cells": 6}, "refractive_index": {"mean": 3.722, "standard_error": 0.021, "cells": 2}, "static_dielectric_constant": {"mean": 15.472, "standard_error": 1.637, "cells": 2}, "mean_coordination": {"mean": 3.737, "standard_error": 0.01, "cells": 6}, "mean_bond_length_angstrom": {"mean": 2.099, "standard_error": 0.001, "cells": 6}, "formation_energy_ev_per_atom": {"mean": -0.276, "standard_error": 0.007, "cells": 6}, "pressure_gpa": {"mean": 0.411, "standard_error": 0.156, "cells": 6}, "reuss_lower_bound_on_youngs_modulus_gpa": 150.273, "neighbours": {"N": {"Si": {"number": 3.013, "median_distance_angstrom": 1.753}}, "Si": {"N": {"number": 1.059, "median_distance_angstrom": 1.753}, "Si": {"number": 2.932, "median_distance_angstrom": 2.348}}}, "notes_on_the_results": {"remarks": ["Cell 1 gave no response to a field. Its ε∞ was very uneven or far too large, as a level in the gap can make it, and is left out.", "Cell 4 gave no response to a field. The electrons didn't reach self-consistency.", "HSE06's highest filled and lowest empty levels at Γ, which may be a defect's, lie 0.57, 0.81, 1.10, 0.68 eV apart in the cells. It puts the six levels on each side of the gap 0.39 eV further apart, on average, than r²SCAN does.", "The cells' own indices are 3.702, 3.743.", "These cells' mean spectrum absorbs at the index's wavelength (α is about 200,000 cm⁻¹), so that figure is the real part."]}, "run_times": ["melt and quenches on learned NEPs in LAMMPS, and an anneal on PET-MAD-S 1.6, 6 runs (100 atoms): 4,450 to 7,091 s each on 4 vCPUs (AMD EPYC).", "r²SCAN+rVV10 relaxation in VASP, 6 runs (100 atoms): 409 to 1,230 s each on 16 vCPUs (AMD EPYC, Intel Xeon).", "r²SCAN response to a field in VASP, 3 runs (100 atoms): 723 to 2,934 s each on 16 vCPUs (AMD EPYC, Intel Xeon).", "r²SCAN+rVV10 force constants in VASP, 3 runs (100 atoms): 553 to 1,034 s each on 16 vCPUs (AMD EPYC, Intel Xeon).", "r²SCAN+rVV10 elastic constants in VASP, 6 runs (100 atoms): 902 to 1,538 s each on 16 vCPUs (AMD EPYC, Intel Xeon).", "HSE06 levels in VASP, 4 runs (100 atoms): 100 to 149 s each on 16 vCPUs (AMD EPYC, Intel Xeon).", "r²SCAN optical spectrum in VASP, 4 runs (100 atoms): 441 to 725 s each on 16 vCPUs (AMD EPYC, Intel Xeon).", "r²SCAN response to a field in VASP, with no result: 4,595 s on 16 vCPUs (AMD EPYC)."]}